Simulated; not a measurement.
{"formula": "Ru6ZnSi5", "space_group": "Immm", "property": "surface energy and work function", "of": {"face": "(0 1 1)", "termination": "half a plane of Zn, with Ru at 0.45 Å beneath it as cut"}, "method": {"name": "r²SCAN on a slab", "program": "dft", "known_error": "In our r²SCAN tests, work functions were 0.2 eV too low on average and up to 0.7 (37 faces of 16 crystals), and five elements' mean surface energies within 21% of measurement; compounds' are untested."}, "notes": ["The surface stress is rough: in our test on one face of a metal, it went from 0.8 to 1.9 N/m with the mesh and the thickness.", "The cut leaves half of one plane on each side, and a face that ends in a whole plane can have very different values.", "The cut breaks 28.4 Ru–Si (2.50 to 2.55 Å), 17.7 Ru–Ru (2.85 to 3.04 Å), 14.2 Ru–Zn (2.56 to 2.59 Å) and 10.6 Zn–Si (2.89 to 2.93 Å) bonds per nm², for the two new faces together.", "The slab is bare and stoichiometric. A learned potential (PET-OMat) chose its cut and starting positions, from which r²SCAN relaxed it. A reconstruction may have been missed, and no other thickness was tried."], "structure": {"cell": {"a": 4.122, "b": 5.851, "c": 12.377}, "sites": [["Ru", "4g", 0, 0.2594, 0], ["Ru", "8l", 0, 0.2446, 0.3294], ["Zn", "2b", 0, 0.5, 0.5], ["Si", "2c", 0.5, 0.5, 0], ["Si", "4i", 0, 0, 0.1636], ["Si", "4j", 0.5, 0, 0.3326]], "relaxed_in": "r²SCAN", "starting_structure": "a guess, made by putting other elements into another crystal's structure, and relaxing or resizing it with learned potentials", "slab": {"atoms": 48, "thickness_A": 10.6, "surface_cell": {"a": 7.15, "b": 8.24, "gamma": 106.8}}}, "values": {"surface_energy_J_per_m2": 2.33, "work_function_eV": 4.29, "tensile_surface_stress_averaged_over_directions_N_per_m": 2.4, "outer_atoms_move_out_from_slab_middle_A": {"Zn": 0.08}}, "ground_state": {"method": "r²SCAN", "program": "dft", "energy_above_hull_meV_per_atom": 0, "magnetic_order": "none"}, "notes_on_the_results": {"notes": ["Another cut of this face gives 2.36 J/m², as the mean of its two sides."]}, "run_times": {"this_property": ["The learned potential PET-OMat, first guess at the structure, which DFT may not use (12 atoms): 10 s on 4 vCPUs (AMD EPYC).", "The learned potential PET-OMat, screening and relaxations of candidate slabs, 3 runs (at most 112 atoms): from 27 s (1 face) to 4.7 min (15 faces) on 16 vCPUs (AMD EPYC), summing to 6.1 min.", "r²SCAN relaxation in a fixed cell, 4 runs (cell with vacuum): from 38 s (24 atoms, 63 k-points, 5 steps) to 1.8 min (48 atoms, 30 k-points, 6 steps) on 16 vCPUs (Intel Xeon), summing to 5.1 min.", "r²SCAN single point, 8 runs: from 45 s (24 atoms, 140 k-points, cell with vacuum) to 1.9 min (12 atoms, 1,600 k-points) on 16 vCPUs (Intel Xeon), summing to 9.7 min.", "Together these used 5.6 vCPU-hours.", "These runs were for 4 cuts of its faces together."]}}